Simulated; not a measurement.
{"formula": "Na3TlPa2Se6", "space_group": "C2/m", "property": "relaxed structure and formation energy", "method": {"name": "r²SCAN+rVV10", "program": "dft", "known_error": "On compounds of Pa to Cm in our tests, with or without rVV10, it missed over 50 measured formation enthalpies by 0.07 to 0.08 eV per atom and 147 volumes by 2.2% on average. Its competing phases and elements may have used any of our builds. Put on one zero, their energies agreed within 0.13 meV per atom in nine of ten, but about one magnetic run in fifty ended in another state."}, "notes": ["A learned potential took the relaxation's first steps, and DFT finished it. No distortion of lower symmetry was looked for, except any that an order of spins or orbitals brings, so the crystal may be unstable against one.", "The values with spin–orbit coupling rest on a further run, with no atom moved and the spins started along c. All the others leave it out. With Pa to Cm we haven't tested the coupling's effect on the formation energy against measurement, and it can differ much between functionals and between programs.", "The hull is built from a list of measured and predicted phases of these elements, in the same method. Most of those were relaxed by a learned potential and then loosely by DFT, which in a few left the potential's cell as it was.", "In our tests the cohesive energies of Th to Cm missed by up to 1 eV per atom.", "Without spin–orbit coupling, which lowers free atoms of Tl, Pb, Bi and Po, the cohesive energy is too high.", "A label such as Na1 counts that element's sites, in the structure's order.", "The formation energy is relative to bcc Na, hcp Tl, tetragonal Pa and trigonal Se.", "Our list of phases has no other structure of this formula, so none was compared.", "Few compounds of Pa have been made, so a missing competing phase is likelier than usual.", "A partly filled 5f shell has several states in r²SCAN, and a calculation can end in one that is up to 0.1 eV per atom above the lowest, with another gap and another ranking of the magnetic orders.", "The moments on protactinium are the spins alone, without the orbital moment, which opposes the spin and is usually as large or larger. The real moments on protactinium, and their order, may be quite different, or they may vanish.", "Protactinium has no stable isotope, so this crystal is radioactive.", "Its gap is called direct or indirect in the zone of the magnetic cell, which is twice as large as the crystal's primitive cell and folds its bands. r²SCAN puts the filled 5f levels of protactinium too high and the empty ones too low, so the real gap may be much wider than r²SCAN's.", "With spin–orbit coupling a gap in r²SCAN+rVV10 is usually too narrow, so it needn't be nearer the real one than the gap without.", "r²SCAN+rVV10 can choose the wrong magnetic order, or give one to a crystal that really has none."], "caution": "Some of these results are doubtful; see the notes after them.", "values": {"formation_energy_eV_per_atom": -1.395, "energy_above_hull_meV_per_atom": 60, "cohesive_energy_eV_per_atom": 4.37, "band_gap_eV": 0.66, "gap_is_direct": true, "least_direct_gap_eV": 0.66, "density_g_per_cm3": 6.09, "volume_Å3_per_atom": 27.49, "magnetic_order": "antiferromagnetic", "kind_of_order_is_decided_in_this_method": true, "net_moment_μB_per_formula_unit": 0.0, "formation_energy_with_spin_orbit_eV_per_atom": -1.382, "band_gap_with_spin_orbit_eV": 0.5, "dimensions_of_bonding": 3, "is_polar": false, "nearest_neighbours_Å": {"Pa–Se": 2.71, "Na–Se": 2.91, "Tl–Se": 3.18}, "neighbours": {"Na1": "6 Se (4 at 2.91 and 2 at 3.07 Å) [NaSe₆ octahedron, angles 86 to 94°]", "Na2": "6 Se (2 at 3.01, 2 at 3.19 and 2 at 3.20 Å) [NaSe₆ octahedron, angles 82 to 105°]", "Tl": "6 Se (4 at 3.18 and 2 at 3.23 Å) [TlSe₆ octahedron, angles 80 to 100°]", "Pa": "6 Se at 2.71 to 2.96 Å [PaSe₆ octahedron, angles 83 to 95°]", "Se1": "3 Pa (2 at 2.95 and 1 at 2.96 Å) and 3 Na (1 at 3.07 and 2 at 3.20 Å)", "Se2": "2 Pa at 2.87 Å, 3 Na (1 at 3.01 and 2 at 3.19 Å) and 1 Tl at 3.23 Å", "Se3": "1 Pa at 2.71 Å, 3 Na (2 at 2.91 and 1 at 3.01 Å) and 2 Tl at 3.18 Å"}, "shortest_distances_of_other_pairs_Å": {"Na–Tl": 3.95}, "lowest_mixture_of_other_formulas": [{"formula": "Na2PaSe3", "space_group": "C2/m", "share_of_atoms": 0.75, "formation_energy_eV_per_atom": -1.581, "structure_is_from": "OQMD"}, {"formula": "Tl2PaSe3", "space_group": "Fddd", "share_of_atoms": 0.25, "formation_energy_eV_per_atom": -1.08, "structure_is_from": "Alexandria"}], "energy_above_that_mixture_meV_per_atom": 60}, "structure": {"cell": {"a": 18.183, "b": 4.248, "c": 8.671, "beta": 99.93}, "sites": [["Na", "2a", 0, 0, 0], ["Na", "4i", 0.3466, 0, 0.6623], ["Tl", "2c", 0, 0, 0.5], ["Pa", "4i", 0.3359, 0, 0.1676], ["Se", "4i", 0.1714, 0, 0.0708], ["Se", "4i", 0.1787, 0, 0.6164], ["Se", "4i", 0.4873, 0, 0.224]], "relaxed_in": "r²SCAN+rVV10", "before_relaxation": {"source": "a calculated one from the Alexandria database", "space_group": "C2/m", "cell": {"a": 18.395, "b": 4.206, "c": 8.858, "beta": 100.78}, "sites": [["Na", "2a", 0, 0, 0], ["Na", "4i", 0.3456, 0, 0.6606], ["Tl", "2c", 0, 0, 0.5], ["Pa", "4i", 0.3333, 0, 0.1617], ["Se", "4i", 0.172, 0, 0.0706], ["Se", "4i", 0.1782, 0, 0.622], ["Se", "4i", 0.484, 0, 0.2234]]}}, "notes_on_the_results": {"notes": ["Through its 6 Se, Na1 shares edges with 6 Na, 2 Tl and 4 Pa, and corners with 4 Tl and 2 Pa. Through its 6 Se, Na2 shares edges with 6 Na, 2 Tl and 4 Pa, and corners with 1 Tl and 5 Pa. Through its 6 Se, Tl shares edges with 6 Na, 2 Tl and 4 Pa, and corners with 6 Na. Through its 6 Se, Pa shares edges with 6 Na, 2 Tl and 4 Pa, and corners with 6 Na.", "Spin–orbit coupling changes the gap by at most a third, and on average narrows the direct gaps by under a third of the least one, so the bands are taken not to be inverted by it. Its band edges weren't searched for again with spin–orbit coupling, so its gap with that may be too wide."]}, "run_times": {"relaxation_and_ground_state": ["The learned potential PET-MAD, first guess at the structure, which DFT may not use (12 atoms): 11 s on 4 vCPUs (AMD EPYC).", "r²SCAN+rVV10 single point (12 atoms, 36 k-points, spin-polarised): 26 s on 4 vCPUs (Intel Xeon).", "r²SCAN+rVV10 single point, 12 runs (light settings): from 12 s (12 atoms, 160 k-points) to 82 s (24 atoms, 96 k-points, spin-polarised) on 16 vCPUs (Intel Xeon), summing to 7.5 min.", "r²SCAN+rVV10 relaxation, 4 runs (spin-polarised): from 44 s (12 atoms, 288 k-points, 2 steps) to 2.4 min (24 atoms, 36 k-points, 9 steps) on 16 vCPUs (Intel Xeon), summing to 5.8 min.", "r²SCAN+rVV10 single point with band energies, 4 runs (24 atoms, spin-polarised): from 89 s (18 k-points, bands at 14 k-points) to 3.4 min (72 k-points, bands at 146 k-points) on 16 vCPUs (Intel Xeon), summing to 8.7 min.", "r²SCAN+rVV10+SOC single point with band energies (24 atoms, 18 k-points, bands at 14 k-points): 1.8 min on 16 vCPUs (Intel Xeon).", "Together these used 6.4 vCPU-hours."]}}